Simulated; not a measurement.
{"formula": "Bi2MgVO6", "space_group": "P2_1/c", "property": "effective masses", "method": {"name": "r²SCAN+U without spin–orbit coupling or phonons, as the bare bands' conductivity masses, averaged over each edge's carriers at 300 K", "program": "The DFT code and BoltzTraP2 26.3.1"}, "notes": ["A carrier's mass is the harmonic mean over directions.", "The distance to the next band is the least at one k-point, among the states within 0.1 eV of the edge.", "A density-of-states mass is that of one band with both spins which would hold as many carriers.", "The moments are held in their order, which a real crystal may have lost at 300 K. Another order, even of nearly the same energy, can halve or double a heavy mass.", "These masses can depend strongly on the U, and with the same U two codes differed by a quarter in one of our tests. Real carriers in such a crystal may hop as small polarons, which are left out.", "Coordinates of k are in the reciprocal axes of the conventional cell.", "The remaining notes are on the crystal's structure and ground state.", "r²SCAN+U can choose the wrong magnetic order, or give one to a crystal that really has none.", "A U can give moments to a compound with one d electron that really has none, as it does the metal SrVO₃, and VO₂, whose ions really pair."], "caution": "Some of these results are doubtful; see the notes after them.", "structure": {"cell": {"a": 5.38, "b": 5.692, "c": 9.525, "beta": 124}, "sites": [["Bi", "4e", 0.225, 0.061, 0.7284], ["Mg", "2a", 0, 0, 0], ["V", "2d", 0.5, 0, 0.5], ["O", "4e", 0.1677, 0.0341, 0.2545], ["O", "4e", 0.2087, 0.6832, 0.0245], ["O", "4e", 0.3611, 0.2309, 0.0457]], "relaxed_in": "r²SCAN+U (U = 1 eV on V)", "starting_structure": "a calculated one from the Alexandria database"}, "values": {"electron_mass_mₑ": 3.1, "electron_masses_by_direction_mₑ": {"at 19° from c": 2.1, "along b": 2.6, "at 19° from the normal to the bc plane": 10}, "electron_density_of_states_mass_mₑ": 2.4, "effective_density_of_conduction_states_at_300_K_per_cm3": 9.4e+19, "conduction_bottom_at": "Γ", "distance_to_the_next_conduction_band_of_its_spin_eV": 0.03, "distance_to_the_conduction_bottom_of_the_other_spin_eV": 0.67, "hole_mass_mₑ": 2.2, "hole_masses_by_direction_mₑ": {"at 2° from the normal to the bc plane": 1.3, "along b": 2.1, "at 2° from c": 7.5}, "hole_density_of_states_mass_mₑ": 2.5, "effective_density_of_valence_states_at_300_K_per_cm3": 9.7e+19, "valence_top_at": "near k = (0.5, 0.28, 0)", "distance_to_the_next_valence_band_of_its_spin_eV": 0.05, "distance_to_the_valence_top_of_the_other_spin_eV": 0.76}, "ground_state": {"method": "r²SCAN+U", "program": "dft", "energy_above_hull_meV_per_atom": 54, "magnetic_order": "ferromagnetic"}, "notes_on_the_results": {"notes": ["The gap of these bands, 1.24 eV, is well under HSE06's, 2.52, but HSE06 can overstate the gaps of such compounds, so either may be the nearer."], "on_the_method": {"known_error": "We have no test on magnets or on bands as narrow as its electrons', whose masses depend strongly on the functional and the U, and whose real carriers often hop as small polarons."}}, "run_times": {"this_property": ["r²SCAN+U single point with band energies, 6 runs (20 atoms, 192 k-points, spin-polarised): from 19 s (bands at 1 k-point) to 70 s (bands at 320 k-points) on 16 vCPUs (AMD EPYC), summing to 4.7 min.", "BoltzTraP2, band interpolation and Boltzmann transport (20 atoms, 6 bands, 585 irreducible k-points): 9 s on 4 vCPUs (Intel Xeon).", "Together these used 76 vCPU-minutes."]}}